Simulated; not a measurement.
{"formula": "Ba2NiAgZn6", "space_group": "Fm-3m", "property": "relaxed structure and formation energy", "method": {"name": "r²SCAN", "program": "dft", "known_error": "On alloys and other crystals with few anions or none in our tests, it missed measured formation enthalpies by 0.05 eV per atom and volumes by 1.5% on average. Its competing phases and elements may have used any of our builds. Put on one zero, their energies agreed within 0.13 meV per atom in nine of ten, but about one magnetic run in fifty ended in another state."}, "notes": ["A learned potential took the relaxation's first steps, and DFT finished it. No distortion of lower symmetry was looked for, except any that an order of spins or orbitals brings, so the crystal may be unstable against one.", "The hull is built from a list of measured and predicted phases of these elements, in the same method. Most of those were relaxed by a learned potential and then loosely by DFT, which in a few left the potential's cell as it was.", "In our tests the cohesive energies of 22 transition metals missed by 0.4 eV per atom on average, and a compound carries its elements' errors in proportion.", "The states at the Fermi level are averaged over about 0.1 eV.", "The formation energy is relative to bcc Ba, ferromagnetic fcc Ni, fcc Ag and hcp Zn.", "Our list of phases has no other structure of this formula, so none was compared."], "values": {"formation_energy_eV_per_atom": -0.143, "energy_above_hull_meV_per_atom": 117, "cohesive_energy_eV_per_atom": 2.19, "band_gap_eV": 0.0, "states_at_fermi_level_per_eV_per_atom": 0.57, "unenhanced_sommerfeld_coefficient_mJ_per_K2_per_mol_of_atoms": 1.34, "density_g_per_cm3": 6.07, "volume_Å3_per_atom": 22.79, "magnetic_order": "none", "dimensions_of_bonding": 3, "is_polar": false, "nearest_neighbours_Å": {"Ni–Zn": 2.31, "Ag–Zn": 2.54, "Ba–Zn": 3.43}, "neighbours": {"Ba": "12 Zn at 3.43 Å [cuboctahedron]", "Ni": "6 Zn at 2.31 Å [octahedron]", "Ag": "6 Zn at 2.54 Å [octahedron]", "Zn": "1 Ni at 2.31 Å, 1 Ag at 2.54 Å (Ni–Zn–Ag 180°), 4 Zn at 3.26 Å and 4 Ba at 3.43 Å"}, "lowest_mixture_of_other_formulas": [{"formula": "BaZn5", "space_group": "Cmcm", "share_of_atoms": 0.6, "formation_energy_eV_per_atom": -0.26, "structure_is_from": "the Materials Project"}, {"formula": "BaAg", "space_group": "Pnma", "share_of_atoms": 0.2, "formation_energy_eV_per_atom": -0.267, "structure_is_from": "the Materials Project"}, {"formula": "NiZn", "space_group": "P4/mmm", "share_of_atoms": 0.2, "formation_energy_eV_per_atom": -0.254, "structure_is_from": "the Materials Project"}], "energy_above_that_mixture_meV_per_atom": 117}, "structure": {"cell": {"a": 9.696}, "sites": [["Ba", "8c", 0.25, 0.25, 0.25], ["Ni", "4a", 0, 0, 0], ["Ag", "4b", 0.5, 0.5, 0.5], ["Zn", "24e", 0.2379, 0, 0]], "relaxed_in": "r²SCAN", "before_relaxation": {"source": "a calculated one from the Alexandria database", "space_group": "Fm-3m", "cell": {"a": 9.839}, "sites": [["Ba", "8c", 0.25, 0.25, 0.25], ["Ni", "4a", 0, 0, 0], ["Ag", "4b", 0.5, 0.5, 0.5], ["Zn", "24e", 0.2381, 0, 0]]}}, "notes_on_the_results": {"notes": ["No lower state came from starting with parallel or opposed spins."]}, "run_times": {"relaxation_and_ground_state": ["The learned potential PET-OMat, first guess at the structure, which DFT may not use (10 atoms): 19 s on 4 vCPUs (AMD EPYC).", "r²SCAN single point, 7 runs (10 atoms): from 8 s (5×5×5 k-mesh, spin-polarised, light settings) to 16 s (4×4×4 k-mesh, spin-polarised) on 4 vCPUs (Intel Xeon), summing to 84 s.", "r²SCAN single point, 2 runs (20 atoms, 108 k-points, spin-polarised, light settings): 10 to 14 s each on 16 vCPUs (AMD EPYC).", "r²SCAN relaxation (10 atoms, 6×6×6 k-mesh, 5 steps): 28 s on 4 vCPUs (Intel Xeon).", "r²SCAN single point with band energies (10 atoms, 6×6×6 k-mesh, bands at 45 k-points): 26 s on 4 vCPUs (Intel Xeon).", "Together these used 17 vCPU-minutes."]}}